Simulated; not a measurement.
{"material": "amorphous SiO₂/largely crystalline HfO₂ with an oxide layer of Cs, at 3.6×10¹⁴ cations/cm²", "family": "thinner and thicker dipole layers between amorphous silica and largely crystalline hafnia", "design": {"dopant": "Cs", "codopant": null, "share": 50, "cations": 4}, "added_cations_1e14_per_cm2": {"Cs": 3.63}, "method": "Learned potentials made this structure. NEP89 quenched the two films, and PET-MAD relaxed them, and then, with every mass set to 25 u, melted the middle of the stack at 5000 K, held it at 3200 K for 4.5 ps, cooled it to 1400 K in 9 ps and then to 100 K, and relaxed it. r²SCAN at 500 eV (PAW, Γ point, dipole correction) then relaxed it for up to 12 steps, towards 0.12 eV/Å. Atoms tagged 0 stayed where the potentials put them, and those tagged 2 moved as one body. The undoped stacks' and crystalline oxides' values were calculated beforehand in the DFT code, with the same PAW files. A threshold shift is the vacuum step of a blank, which is the same stack with a layer of HfO₂, less this stack's. The blank's layer has as many cations as this one. What HSE06 adds to the blank is taken from a blank with eight. No cell was tested for whether bonds still join the silica to the hafnia.", "check_against_measurements": "At this dose the method failed its check. With La, Al and Y, mean shifts from the blank were 0.165 V off, where predicting no shift gives 0.166, though the three came out in the measured order. From the stack with no layer, which wasn't the check's zero, they were 0.05 V off. The measured values were interpolated or scaled from other doses, and the other elements and quantities are unchecked at this one. No measured shift was compared for Cs.", "limits": "There is no silicon channel, gate metal or fixed charge, and the layer was put at the interface by hand. The potentials have no explicit long-range electrostatics. PET-MAD's energies favour large dipoles more than r²SCAN's do, so it probably exaggerates differences between layers. The slab's free faces can set its gap. The melt's height is fixed by an assumed volume for each oxide, which the added thickness mostly repeats.", "note": "This is one small glass. Its step scatters from glass to glass by 0.6 to 1.2 V, depending on the layer, so only the mean of many is a prediction. A state's shares are as the DFT code divides it among the atoms, and another division would give other shares.", "zero_of_the_shifts": "The blank only adds HfO₂ to HfO₂, which should shift nothing, yet its vacuum step lies 0.21 ± 0.05 V from that of the stack with no layer, for an unknown cause. So the zero of these shifts is unsure by about that much, and those from the blank were mostly more negative than the measured ones.", "threshold_shift_of_all_cells_V": {"mean": -1.535, "standard_error": 0.116, "cells": 126, "mean_from_the_stack_with_no_layer": -1.317}, "r2SCAN": {"vacuum_step_hafnia_less_silica_eV": -1.552, "slab_gap_eV": 3.326, "highest_filled_state_shares": {"O": 0.94, "Si": 0.05, "Hf": 0.0, "Cs": 0.01}, "lowest_empty_state_shares": {"O": 0.39, "Si": 0.0, "Hf": 0.61, "Cs": 0.0}, "threshold_shift_V": 0.303, "largest_force_left_eV_per_angstrom": 0.135, "dopants": {"Cs": {"effective_coordination_number": 5.63, "oxygen_bond_angstrom": 3.043, "share_of_its_oxygens_on_Si": 0.57, "share_of_its_oxygens_on_Hf": 0.52}}, "Si_O_Si_bridges": 47, "oxygens_on_one_Si": 3, "O_O_bonds": 0}, "structure_from_the_learned_potentials": {"cell_angstrom": [10.5, 10.5, 28.0], "elements": "O O O O O O O O O O Si O O Si O Si O Si Si Si O O Si O Si Si O O O O O O O O O Si Si Si Si O O O O Si Si Si Si O O O O O O Si O Si Si Si O Si Si O O O Si O O O O O O O Hf O O Hf O O O Hf Hf O Hf O Hf Hf Hf Hf O Hf O O Hf O O O Hf Hf Hf O O O O O O O O O O O O Hf Hf O Hf Hf O O O Hf O O Hf O O O O O Hf O O O O O O Hf O O Hf O O O O Hf Cs Cs O O Cs Cs", "tags": "000000101001100110010111001110000001011111110011010100101011101010111111111211222211112211212122112222211112221211221211111121212122122122112222111111", "positions_angstrom": [[5.554, 1.892, 5.99], [6.562, 4.452, 5.482], [10.26, 9.547, 7.428], [0.335, 1.472, 8.546], [4.855, 10.169, 7.355], [3.696, 0.195, 5.014], [9.463, 4.278, 11.589], [0.95, 10.071, 5.101], [1.025, 8.263, 12.203], [6.982, 8.707, 7.456], [5.445, 3.518, 6.284], [3.223, 7.677, 13.313], [2.05, 1.001, 11.934], [2.313, 3.588, 5.918], [0.058, 5.784, 7.693], [3.544, 7.056, 9.317], [2.23, 5.729, 12.248], [0.138, 5.9, 6.079], [1.889, 1.726, 8.15], [4.295, 7.766, 12.114], [4.656, 7.613, 8.26], [2.063, 7.15, 8.663], [1.585, 7.042, 13.15], [7.961, 3.663, 9.381], [2.177, 0.62, 5.474], [10.296, 10.442, 8.756], [6.884, 4.01, 11.725], [3.048, 3.395, 11.279], [8.735, 1.874, 11.292], [8.821, 9.131, 5.397], [3.919, 3.954, 5.827], [5.776, 3.847, 7.874], [0.394, 7.495, 5.729], [2.238, 0.575, 7.083], [6.264, 9.827, 5.214], [5.504, 10.259, 11.156], [7.304, 8.705, 5.842], [3.066, 1.73, 11.015], [0.718, 6.308, 9.085], [10.492, 6.172, 13.233], [8.766, 0.104, 9.337], [6.472, 5.751, 9.87], [3.607, 7.959, 10.663], [2.519, 4.865, 10.883], [7.601, 5.665, 5.924], [6.919, 4.729, 8.678], [8.486, 0.279, 10.922], [5.124, 9.155, 12.308], [7.612, 5.646, 7.547], [3.681, 5.54, 9.913], [9.173, 5.46, 5.478], [9.384, 9.587, 11.605], [2.057, 3.175, 7.466], [10.387, 9.056, 5.885], [0.726, 9.688, 9.848], [5.102, 0.3, 5.87], [6.599, 5.656, 11.492], [5.566, 8.991, 8.22], [1.172, 5.004, 9.957], [0.114, 8.665, 10.951], [8.262, 3.395, 10.95], [7.103, 7.134, 5.387], [5.332, 6.446, 12.158], [1.957, 2.213, 5.052], [9.156, 5.381, 12.751], [1.336, 4.87, 5.568], [5.697, 9.539, 9.72], [7.946, 6.32, 12.143], [4.619, 1.101, 11.196], [10.298, 7.292, 10.056], [2.87, 1.607, 9.396], [7.021, 0.149, 11.559], [4.878, 2.79, 17.256], [10.037, 2.022, 17.38], [8.525, 7.001, 19.253], [1.352, 7.143, 21.454], [4.837, 6.519, 19.326], [8.786, 4.684, 14.169], [8.352, 5.778, 22.929], [10.102, 4.478, 22.558], [4.854, 1.894, 21.457], [4.854, 5.775, 22.926], [10.08, 5.536, 18.909], [8.911, 7.419, 15.502], [10.001, 0.47, 18.695], [10.07, 5.729, 15.414], [6.6, 9.727, 22.556], [6.605, 4.482, 22.556], [8.361, 4.414, 19.36], [6.524, 0.374, 18.879], [6.601, 8.255, 21.164], [1.327, 1.292, 19.232], [1.351, 1.893, 21.458], [1.167, 4.31, 18.891], [1.351, 8.583, 22.979], [8.35, 0.525, 22.933], [1.488, 8.065, 16.791], [8.68, 8.022, 17.363], [10.1, 9.729, 22.556], [3.103, 3.004, 21.172], [10.102, 3.005, 21.17], [8.349, 8.584, 22.976], [4.856, 3.335, 22.983], [10.412, 9.368, 17.501], [1.326, 6.899, 19.386], [2.535, 9.589, 17.4], [6.351, 4.235, 17.7], [4.849, 0.525, 22.928], [10.102, 8.254, 21.166], [3.102, 8.256, 21.166], [3.044, 1.693, 17.239], [8.352, 7.143, 21.451], [2.984, 5.791, 18.818], [9.196, 4.666, 17.013], [4.851, 7.143, 21.452], [3.103, 4.478, 22.559], [8.102, 9.787, 18.3], [1.353, 5.774, 22.927], [4.968, 9.769, 18.563], [6.692, 5.888, 18.79], [1.067, 4.182, 15.83], [3.407, 4.166, 17.716], [1.506, 3.072, 17.381], [2.964, 6.859, 17.17], [8.353, 3.336, 22.983], [1.331, 7.228, 14.858], [10.099, 5.726, 20.971], [8.368, 1.662, 19.359], [8.352, 1.892, 21.458], [4.841, 1.748, 19.294], [1.352, 3.332, 22.986], [3.095, 0.477, 20.972], [10.472, 6.755, 17.301], [3.102, 5.728, 20.972], [10.098, 0.476, 20.973], [3.23, 0.344, 18.747], [4.852, 8.583, 22.98], [6.599, 0.477, 20.972], [8.181, 3.141, 17.859], [6.727, 1.671, 17.313], [1.349, 0.524, 22.931], [6.604, 5.727, 20.969], [6.605, 3.005, 21.169], [3.101, 9.73, 22.557], [7.106, 2.005, 14.1], [0.62, 1.39, 14.053], [6.837, 7.214, 17.358], [4.901, 2.734, 15.412], [5.064, 8.838, 15.721], [3.885, 5.145, 14.749]]}, "structure_after_r2SCAN": {"cell_angstrom": [10.5, 10.5, 28.0], "elements": "O O O O O O O O O O Si O O Si O Si O Si Si Si O O Si O Si Si O O O O O O O O O Si Si Si Si O O O O Si Si Si Si O O O O O O Si O Si Si Si O Si Si O O O Si O O O O O O O Hf O O Hf O O O Hf Hf O Hf O Hf Hf Hf Hf O Hf O O Hf O O O Hf Hf Hf O O O O O O O O O O O O Hf Hf O Hf Hf O O O Hf O O Hf O O O O O Hf O O O O O O Hf O O Hf O O O O Hf Cs Cs O O Cs Cs", "tags": "000000101001100110010111001110000001011111110011010100101011101010111111111211222211112211212122112222211112221211221211111121212122122122112222111111", "positions_angstrom": [[5.554, 1.892, 5.99], [6.562, 4.452, 5.482], [10.26, 9.547, 7.428], [0.335, 1.472, 8.546], [4.855, 10.169, 7.355], [3.696, 0.195, 5.014], [9.499, 4.269, 11.382], [0.95, 10.071, 5.101], [1.067, 8.176, 12.22], [6.982, 8.707, 7.456], [5.445, 3.518, 6.284], [3.286, 7.604, 13.286], [2.057, 1.078, 11.954], [2.313, 3.588, 5.918], [0.058, 5.784, 7.693], [3.554, 7.031, 9.282], [2.389, 5.674, 12.129], [0.138, 5.9, 6.079], [1.889, 1.726, 8.15], [4.352, 7.708, 12.083], [4.656, 7.613, 8.26], [2.068, 7.152, 8.655], [1.695, 6.881, 13.088], [7.927, 3.604, 9.32], [2.177, 0.62, 5.474], [10.296, 10.442, 8.756], [6.936, 3.983, 11.706], [3.179, 3.369, 11.182], [8.737, 1.836, 11.228], [8.821, 9.131, 5.397], [3.919, 3.954, 5.827], [5.776, 3.847, 7.874], [0.394, 7.495, 5.729], [2.238, 0.575, 7.083], [6.264, 9.827, 5.214], [5.535, 10.228, 11.156], [7.304, 8.705, 5.842], [3.097, 1.708, 10.994], [0.741, 6.286, 9.076], [10.652, 5.988, 13.087], [8.768, 0.054, 9.331], [6.536, 5.757, 9.879], [3.63, 7.888, 10.656], [2.609, 4.805, 10.763], [7.601, 5.665, 5.924], [6.919, 4.729, 8.678], [8.513, 0.23, 10.916], [5.14, 9.116, 12.292], [7.612, 5.646, 7.547], [3.743, 5.496, 9.785], [9.173, 5.46, 5.478], [9.422, 9.547, 11.611], [2.057, 3.175, 7.466], [10.387, 9.056, 5.885], [0.731, 9.668, 9.847], [5.102, 0.3, 5.87], [6.689, 5.63, 11.491], [5.566, 8.991, 8.22], [1.231, 4.965, 9.899], [0.156, 8.625, 10.96], [8.272, 3.35, 10.877], [7.103, 7.134, 5.387], [5.415, 6.425, 12.146], [1.957, 2.213, 5.052], [9.265, 5.276, 12.634], [1.336, 4.87, 5.568], [5.723, 9.513, 9.722], [8.032, 6.271, 12.166], [4.629, 1.045, 11.18], [10.334, 7.252, 10.072], [2.869, 1.558, 9.385], [7.056, 0.084, 11.568], [5.263, 2.256, 16.923], [10.438, 1.5, 17.155], [8.9, 6.441, 19.063], [1.755, 6.582, 21.211], [5.237, 5.956, 19.104], [8.972, 4.46, 14.003], [8.754, 5.216, 22.687], [10.505, 3.917, 22.316], [5.257, 1.332, 21.214], [5.257, 5.213, 22.683], [10.413, 4.953, 18.666], [9.225, 7.041, 15.334], [10.401, -0.03, 18.5], [10.371, 5.326, 15.222], [7.003, 9.165, 22.313], [7.008, 3.92, 22.314], [8.749, 3.832, 19.154], [6.889, -0.139, 18.634], [7.003, 7.693, 20.921], [1.734, 0.801, 19.014], [1.754, 1.331, 21.216], [1.56, 3.807, 18.649], [1.754, 8.022, 22.736], [8.753, -0.036, 22.691], [1.896, 7.439, 16.886], [9.025, 7.541, 17.196], [10.503, 9.167, 22.314], [3.506, 2.442, 20.93], [10.505, 2.443, 20.928], [8.752, 8.022, 22.733], [5.258, 2.773, 22.741], [10.832, 8.782, 17.545], [1.794, 6.441, 19.036], [2.912, 9.05, 17.21], [6.715, 3.681, 17.482], [5.251, -0.037, 22.686], [10.505, 7.692, 20.924], [3.505, 7.694, 20.924], [3.422, 1.149, 16.942], [8.754, 6.581, 21.209], [3.419, 5.201, 18.566], [9.51, 4.132, 16.786], [5.254, 6.581, 21.21], [3.506, 3.917, 22.316], [8.458, 9.346, 17.945], [1.756, 5.212, 22.684], [5.343, 9.256, 18.319], [7.074, 5.325, 18.564], [1.396, 3.754, 15.656], [3.788, 3.601, 17.438], [1.882, 2.581, 17.118], [3.444, 6.266, 16.927], [8.756, 2.774, 22.741], [1.541, 6.823, 14.81], [10.502, 5.164, 20.729], [8.739, 1.12, 19.129], [8.755, 1.33, 21.216], [5.225, 1.228, 19.039], [1.754, 2.77, 22.744], [3.497, -0.085, 20.73], [10.731, 6.219, 17.115], [3.505, 5.166, 20.73], [10.5, -0.086, 20.731], [3.622, -0.148, 18.504], [5.254, 8.021, 22.737], [7.002, -0.085, 20.73], [8.537, 2.595, 17.627], [7.09, 1.144, 17.061], [1.752, -0.038, 22.688], [7.006, 5.165, 20.726], [7.008, 2.444, 20.927], [3.503, 9.168, 22.314], [7.875, 1.666, 14.124], [1.862, -0.024, 14.309], [7.212, 6.672, 17.182], [5.359, 2.254, 15.086], [5.495, 8.213, 15.498], [4.053, 4.557, 14.311]]}, "run_times": ["melt and quench of 2 cells with the learned potential PET-MAD, 64 runs (150 atoms): 2,106 to 4,467 s each on 4 vCPUs (AMD EPYC, Intel Xeon).", "r²SCAN relaxation, 127 runs (150 atoms): 109 to 1,030 s each on 16 vCPUs (AMD EPYC, Intel Xeon).", "HSE06 single point, 4 runs (150 atoms): 405 to 669 s each on 16 vCPUs (AMD EPYC, Intel Xeon)."]}